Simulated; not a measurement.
{"formula": "TlCdZrF7", "space_group": "Cmcm", "property": "relaxed structure and formation energy", "method": {"name": "r²SCAN", "program": "our DFT code", "known_error": "On oxides and halides in our tests, it missed measured formation enthalpies by 0.07 eV per atom and volumes by 1% on average. Its competing phases and elements may have used any of our builds. Put on one zero, their energies agreed within 0.13 meV per atom in nine of ten, but about one magnetic run in fifty ended in another state."}, "notes": ["A learned potential took the relaxation's first steps, and DFT finished it. No distortion of lower symmetry was looked for, except any that an order of spins or orbitals brings, so the crystal may be unstable against one.", "The values with spin–orbit coupling rest on a further run, with no atom moved. All the others leave it out. In our tests on six compounds, our DFT code and VASP differed by 0.01 eV per atom on average in the coupling's effect on the formation energy.", "The hull is built from a list of measured and predicted phases of these elements, in the same method. Most of those were relaxed by a learned potential and then loosely by DFT, which in a few left the potential's cell as it was.", "In our tests the cohesive energies of 22 transition metals missed by 0.4 eV per atom on average, and a compound carries its elements' errors in proportion.", "Without spin–orbit coupling, which lowers free atoms of Tl, Pb, Bi and Po, the cohesive energy is too high.", "A label such as F1 counts that element's sites, in the structure's order.", "The formation energy is relative to hcp Tl, hcp Cd, ω-Zr (lower in r²SCAN than its usual form) and F₂ molecules.", "Our list of phases has no other structure of this formula, so none was compared.", "The gap of a halide in r²SCAN is typically 25 to 35% too narrow, by our tests.", "With spin–orbit coupling a gap in r²SCAN is usually too narrow, so it needn't be nearer the real one than the gap without."], "values": {"formation_energy_eV_per_atom": -3.192, "energy_above_hull_meV_per_atom": 2, "cohesive_energy_eV_per_atom": 4.69, "band_gap_eV": 5.63, "gap_is_direct": true, "least_direct_gap_eV": 5.63, "density_g_per_cm3": 5.58, "volume_Å3_per_atom": 16.1, "magnetic_order": "none", "formation_energy_with_spin_orbit_eV_per_atom": -3.171, "band_gap_with_spin_orbit_eV": 5.4, "least_direct_gap_with_spin_orbit_eV": 5.4, "dimensions_of_bonding": 3, "is_polar": false, "nearest_neighbours_Å": {"Zr–F": 2.02, "Cd–F": 2.23, "Tl–F": 2.96}, "neighbours": {"Tl": "10 F (4 at 2.96, 4 at 2.99 and 2 at 3.28 Å)", "Cd": "7 F at 2.23 to 2.31 Å [CdF₇ pentagonal bipyramid]", "Zr": "7 F at 2.02 to 2.11 Å [ZrF₇ pentagonal bipyramid]", "F1": "1 Zr at 2.03 Å and 1 Cd at 2.23 Å (Zr–F–Cd 180°)", "F2": "1 Zr at 2.02 Å, 1 Cd at 2.24 Å (Zr–F–Cd 173°) and 1 Tl at 3.28 Å", "F3 and F4": "1 Zr at 2.10 to 2.11 Å, 1 Cd at 2.25 to 2.31 Å (Zr–F–Cd 111 to 113°) and 2 Tl at 2.96 to 2.99 Å"}, "shortest_distances_of_other_pairs_Å": {"Cd–Zr": 3.65}, "lowest_mixture_of_other_formulas": [{"formula": "TlZrF5", "space_group": "P2_1/c", "share_of_atoms": 0.7, "formation_energy_eV_per_atom": -3.494, "structure_is_from": "the Materials Project"}, {"formula": "CdF2", "space_group": "Fm-3m", "share_of_atoms": 0.3, "formation_energy_eV_per_atom": -2.495, "structure_is_from": "the Materials Project"}], "energy_above_that_mixture_meV_per_atom": 2}, "structure": {"cell": {"a": 6.835, "b": 11.073, "c": 8.512}, "sites": [["Tl", "4a", 0, 0, 0], ["Cd", "4c", 0, 0.3077, 0.25], ["Zr", "4c", 0, 0.693, 0.25], ["F", "4c", 0, 0.5094, 0.25], ["F", "8f", 0, 0.2962, 0.5132], ["F", "8g", 0.1774, 0.8493, 0.25], ["F", "8g", 0.2043, 0.1413, 0.25]], "relaxed_in": "r²SCAN", "before_relaxation": {"source": "a calculated one from the Materials Project", "space_group": "Cmcm", "cell": {"a": 6.944, "b": 11.328, "c": 8.651}, "sites": [["Tl", "4a", 0, 0, 0], ["Cd", "4c", 0, 0.308, 0.25], ["Zr", "4c", 0, 0.6913, 0.25], ["F", "4c", 0, 0.5094, 0.25], ["F", "8f", 0, 0.2991, 0.5137], ["F", "8g", 0.1767, 0.8466, 0.25], ["F", "8g", 0.2044, 0.1406, 0.25]]}}, "notes_on_the_results": {"notes": ["Through its 10 F, Tl shares faces with 2 Tl, 2 Cd and 2 Zr, and corners with 4 Cd and 4 Zr. Through its 7 F, Cd shares faces with 2 Tl, edges with 2 Zr, and corners with 4 Tl and 3 Zr. Through its 7 F, Zr shares faces with 2 Tl, edges with 2 Cd, and corners with 4 Tl and 3 Cd.", "The relaxed crystal is itself among the listed phases, one from the Materials Project, and the Materials Project or the COD lists a sample in its space group.", "No moments survive from a start with parallel spins.", "The band gap is direct, at the zone-boundary point k = (0, 1, 0). Here k is in the reciprocal axes of the conventional cell."]}, "run_times": {"relaxation_and_ground_state": ["Our DFT code, r²SCAN single point, 2 runs (20 atoms): 9 s (3×3×3 k-mesh) and 18 s (36 k-points, spin-polarised) on 4 vCPUs (AMD EPYC).", "Our DFT code, r²SCAN relaxation, 2 runs (20 atoms): 10 s (144 k-points, 2 steps) and 11 s (36 k-points, 6 steps) on 16 vCPUs (AMD EPYC).", "Our DFT code, r²SCAN single point with band energies (20 atoms, 36 k-points, bands at 47 k-points): 11 s on 16 vCPUs (AMD EPYC).", "Our DFT code, r²SCAN single point with band energies, 2 runs (20 atoms, 36 k-points): 13 s (bands at 10 k-points) and 14 s (bands at 14 k-points) on 4 vCPUs (AMD EPYC).", "Our DFT code, r²SCAN+SOC single point with band energies, 2 runs (20 atoms, 3×3×3 k-mesh): 11 s (bands at 10 k-points) and 18 s (with a search for the band edges over many further k-points) on 16 vCPUs (AMD EPYC).", "Together these used 20 vCPU-minutes."]}}